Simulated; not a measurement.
{"formula": "Pr(SO4)Cl", "space_group": "P2_1/c", "property": "effective masses", "method": {"name": "r²SCAN without spin–orbit coupling or phonons, as the bare bands' conductivity masses, averaged over each edge's carriers at 300 K", "program": "Our DFT code and BoltzTraP2 26.3.1", "known_error": "We have no test with 4f electrons in the core, and in our tests against HSE06 with spin–orbit coupling, r²SCAN's mean masses were 8% off for the electrons of 12 semiconductors and 13% off for the holes of nine, which were mostly too light."}, "notes": ["A carrier's mass is the harmonic mean over directions.", "The distance to the next band is the least at one k-point, among the states within 0.1 eV of the edge.", "Real 4f levels, which are left out, can lie within the gap, and then take the place of a band edge.", "The remaining notes are on the crystal's structure and ground state.", "Pr is calculated as trivalent, with its 4f electrons held in the core, so their moment and levels are left out. Its PAW file is pslibrary's, regenerated with an added f projector that was set by agreement with VASP.", "Pr's filled 4f level can really lie above the anions' bands, and narrow the gap greatly.", "The gap in r²SCAN is usually too narrow, unless a real 4f level lies inside it."], "structure": {"cell": {"a": 6.702, "b": 8.12, "c": 8.584, "beta": 114.07}, "sites": [["Pr", "4e", 0.1141, 0.1954, 0.2243], ["S", "4e", 0.278, 0.583, 0.0652], ["Cl", "4e", 0.2324, 0.0358, 0.9717], ["O", "4e", 0.1273, 0.6854, 0.112], ["O", "4e", 0.1768, 0.5821, 0.8726], ["O", "4e", 0.2892, 0.0877, 0.6236], ["O", "4e", 0.494, 0.6573, 0.1266]], "relaxed_in": "r²SCAN", "starting_structure": "a calculated one from the Materials Project"}, "values": {"electron_mass_mₑ": 1.5, "electron_masses_by_direction_mₑ": {"along b": 1.4, "at 16° from [101]": 1.4, "along [10−1]": 1.8}, "electron_density_of_states_mass_mₑ": 1.5, "effective_density_of_conduction_states_at_300_K_per_cm3": 4.5e+19, "conduction_bottom_at": "Γ", "distance_to_the_next_conduction_band_eV": 0.51, "hole_mass_mₑ": 2.3, "hole_masses_by_direction_mₑ": {"along a": 0.91, "normal to the ab plane": 8.6, "along b": 8.9}, "hole_density_of_states_mass_mₑ": 3.5, "effective_density_of_valence_states_at_300_K_per_cm3": 1.6e+20, "valence_top_at": "Γ", "distance_to_the_next_valence_band_eV": 0.0}, "ground_state": {"method": "r²SCAN", "program": "our DFT code", "energy_above_hull_meV_per_atom": 0, "magnetic_order_without_4f_moments": "none"}, "run_times": {"this_property": ["Our DFT code, r²SCAN single point with band energies, 5 runs (28 atoms, 24 k-points): from 15 s (bands at 44 k-points) to 43 s (bands at 218 k-points) on 16 vCPUs (AMD EPYC), summing to 2.6 min.", "BoltzTraP2, band interpolation and Boltzmann transport (28 atoms, 9 bands, 491 irreducible k-points): 4 s on 4 vCPUs (Intel Xeon).", "Together these used 41 vCPU-minutes."]}}